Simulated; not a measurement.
{"formula": "MnCO3", "space_group": "R-3c", "property": "relaxed structure and formation energy", "method": {"name": "r²SCAN+U (U = 1.7 eV on Mn)", "program": "dft", "known_error": "On oxides and halides with a U in our tests, it missed measured formation enthalpies by 0.03 eV per atom and volumes by 1% on average. Its competing phases and elements may have used any of our builds. Put on one zero, their energies agreed within 0.13 meV per atom in nine of ten, but about one magnetic run in fifty ended in another state."}, "notes": ["A learned potential took the relaxation's first steps, and DFT finished it. No distortion of lower symmetry was looked for, except any that an order of spins or orbitals brings, so the crystal may be unstable against one.", "The hull is built from a list of measured and predicted phases of these elements, in the same method. Most of those were relaxed by a learned potential and then loosely by DFT, which in a few left the potential's cell as it was.", "The energies of the metals with a U, and of O₂, F₂ and Cl₂, each have a shift that is fitted to measured formation enthalpies.", "The formation energy is relative to Mn's fitted energy, graphite and O₂'s fitted energy.", "In our tests on oxides of divalent Mn or Ni, the gap in r²SCAN with a U was mostly too narrow, by up to 1.8 eV.", "r²SCAN+U can choose the wrong magnetic order, or give one to a crystal that really has none."], "structure": {"cell": {"a": 4.788, "c": 15.629}, "sites": [["Mn", "6b", 0, 0, 0], ["C", "6a", 0, 0, 0.25], ["O", "18e", 0.2686, 0, 0.25]], "relaxed_in": "r²SCAN+U (U = 1.7 eV on Mn)", "before_relaxation": {"source": "a measured one from the Crystallography Open Database", "space_group": "R-3c", "cell": {"a": 4.773, "c": 15.642}, "sites": [["Mn", "6b", 0, 0, 0], ["C", "6a", 0, 0, 0.25], ["O", "18e", 0.2695, 0, 0.25]]}}, "values": {"formation_energy_eV_per_atom": -1.855, "energy_above_hull_meV_per_atom": 0, "band_gap_eV": 4.32, "gap_is_direct": false, "least_direct_gap_eV": 4.55, "density_g_per_cm3": 3.69, "volume_Å3_per_atom": 10.34, "magnetic_order": "antiferromagnetic", "kind_of_order_is_decided_in_this_method": true, "net_moment_μB_per_formula_unit": 0.0, "dimensions_of_bonding": 3, "is_polar": false, "nearest_neighbours_Å": {"C–O": 1.29, "Mn–O": 2.2}, "neighbours": {"Mn": "6 O at 2.20 Å [MnO₆ octahedron]", "C": "3 O at 1.29 Å", "O": "1 C at 1.29 Å and 2 Mn at 2.20 Å"}, "shortest_distances_of_other_pairs_Å": {"Mn–Mn": 3.8}, "lowest_mixture_of_other_formulas": [{"formula": "CO2", "space_group": "Pa-3", "share_of_atoms": 0.5, "formation_energy_eV_per_atom": -1.463, "structure_is_from": "the Materials Project"}, {"formula": "Mn3O4", "space_group": "I4_1/amd", "share_of_atoms": 0.467, "formation_energy_eV_per_atom": -2.061}, {"formula": "C", "share_of_atoms": 0.033}], "energy_above_that_mixture_meV_per_atom": -161}, "measured": ["Measured at an unlisted temperature: a = 4.773 Å and c = 15.642 Å (Maslen et al., Acta Crystallographica B, 1995; COD 2101387). The relaxed volume is 0.6% larger. In the measured cell, the relaxed fractional coordinates put every atom within 0.01 Å of its measured place.", "The measured enthalpy of formation is −1.85 eV per atom, at 298 K, taken here to be of the form with space group R-3c (quoted by Duan et al., PLoS One, 2016).", "The measured magnetic order is antiferromagnetic, slightly canted, at low temperature (quoted by Kikkawa et al., arXiv:2107.08161, 2021).", "The measured Néel temperature is 34.3 K, by adiabatic calorimetry, on natural crystals (Robie et al., American Mineralogist, 1984).", "The measured direction of the moments is in the basal plane (quoted by Kikkawa et al., arXiv:2107.08161, 2021).", "The measured bulk modulus is 108 GPa (quoted by Chuliá-Jordán et al., The Journal of Physical Chemistry C, 2020).", "The measured hardness is 2.33 GPa, a mean Vickers hardness, by microindentation, on a polished section of the mineral (Young, thesis, 1961).", "The measured heat capacity is 16.16 J/(K·mol of atoms), at 298 K (assessed by Robie and Hemingway, U.S. Geological Survey Bulletin 2131, 1995).", "The measured standard entropy is 19.6 J/(K·mol of atoms), at 298 K (assessed by Robie and Hemingway, U.S. Geological Survey Bulletin 2131, 1995).", "The measured highest Raman-active phonon that isn't an LO mode is 1414 cm⁻¹, at room temperature, by Raman scattering, on a single crystal (Liang et al., Minerals, 2023).", "The measured static permittivity is 8.26, at 900 MHz, and up to 8.83 at lower frequencies, at room temperature, by impedance in a coaxial waveguide, on a powdered mineral (Church et al., Bureau of Mines Report of Investigations 9194, 1988).", "The measured refractive index is 1.816, for light polarised in the basal plane, extrapolated to pure MnCO₃, by fitting indices against composition, on natural crystals (assessed by Wayland, 1942).", "The measured elastic constants are C₁₁ = 224 GPa, C₁₂ = 93 GPa, C₁₃ = 76 GPa, C₃₃ = 133 GPa, C₄₄ = 44.5 GPa and C₆₆ = 66 ± 3 GPa, at room temperature, by Brillouin spectroscopy (quoted by Pennacchioni, thesis, 2022). In a magnet, the spins and their domains can soften a measured modulus.", "A measured enthalpy of formation is usually for about 298 K, and from the elements in their standard states. It includes zero-point motion and the heat that the compound and its elements take up from 0 K, which a calculated formation energy leaves out.", "A real order can be non-collinear, or repeat over a longer distance than any of the few arrangements that are calculated.", "Measured: density 3.691 g/cm³.", "Measured: density 3.6 g/cm³ (rhodochrosite, mean specific gravity of gem material).", "Measured: density 3.7 g/cm³ (rhodochrosite, at STP).", "Measured: formation enthalpy -211 kcal/mol (298 K, precipitated).", "Measured: formation enthalpy -895 kJ/mol (MgCO3 type, 298 K).", "Measured: formation enthalpy -218.2 kcal/mol.", "Measured: volume 10.28 Å³/atom (diffraction).", "Measured: volume 10.32 Å³/atom (diffraction)."], "notes_on_the_results": {"notes": ["Through its 6 O, Mn shares corners with 6 Mn (Mn–O–Mn 119°) and 6 C. Through its 3 O, C shares corners with 6 Mn.", "Another structure of this formula, one from the Materials Project in space group P2/c, lies 35 meV per atom above the crystal.", "The relaxed crystal is itself among the listed phases, one from the Materials Project, and the Materials Project or the COD lists a sample in its space group.", "Occupations of the d shells' natural orbitals, out of 1 for each spin, with U = 1.7 eV on Mn: Mn, majority 1.00 × 3, 0.99 × 2 and minority 0.08 × 2, 0.02 × 3.", "The band gap is indirect, from the zone-boundary point k = (0.5, 0, 0.5) to the zone-boundary point k = (0, 0, 1.5). The least direct gap lies at the zone-boundary point k = (0, 0, 1.5). Here k is in the reciprocal axes of the conventional cell."]}, "run_times": {"relaxation_and_ground_state": ["r²SCAN+U single point, 10 runs (spin-polarised): from 3 s (10 atoms, 128 k-points, light settings) to 11 s (20 atoms, 54 k-points, light settings) on 4 vCPUs (AMD EPYC), summing to 68 s.", "r²SCAN+U single point (10 atoms, 432 k-points, spin-polarised): 5 s on 16 vCPUs (AMD EPYC).", "r²SCAN+U relaxation (10 atoms, 108 k-points, spin-polarised, 6 steps): 6 s on 4 vCPUs (AMD EPYC).", "r²SCAN+U single point with band energies, 2 runs (10 atoms, 432 k-points, spin-polarised): 8 s (bands at 141 k-points) and 8 s (bands at 39 k-points) on 16 vCPUs (AMD EPYC).", "Together these used 11 vCPU-minutes."]}}